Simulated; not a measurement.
{"formula": "Ce2PdSi3", "space_group": "P6/mmm", "property": "relaxed structure and formation energy", "method": {"name": "r²SCAN", "program": "dft", "known_error": "On alloys and other crystals with few anions or none in our tests, it missed measured formation enthalpies by 0.05 eV per atom and volumes by 1.5% on average. Its competing phases and elements may have used any of our builds. Put on one zero, their energies agreed within 0.13 meV per atom in nine of ten, but about one magnetic run in fifty ended in another state."}, "notes": ["A learned potential took the relaxation's first steps, and DFT finished it. No distortion of lower symmetry was looked for, except any that an order of spins or orbitals brings, so the crystal may be unstable against one.", "The hull is built from a list of measured and predicted phases of these elements, in the same method. Most of those were relaxed by a learned potential and then loosely by DFT, which in a few left the potential's cell as it was.", "In our tests the cohesive energies of 22 transition metals missed by 0.4 eV per atom on average, and a compound carries its elements' errors in proportion.", "The states at the Fermi level are averaged over about 0.1 eV.", "A label such as Ce1 counts that element's sites, in the structure's order.", "The formation energy is relative to fcc Ce, fcc Pd (ferromagnetic in r²SCAN, unlike the real metal; the moments lower that metal by about 10 meV per Pd atom) and diamond Si.", "r²SCAN leaves the 4f electron of trivalent Ce at the Fermi level, which can make an insulator a metal. A partly filled 4f shell has several states in r²SCAN, and a calculation can end in one that is up to 0.1 eV per atom above the lowest.", "r²SCAN can give a metal moments that are too large, or that the real one lacks, and can choose the wrong order.", "The moment on Ce is the spin alone, without the orbital moment, which opposes the spin and is usually larger."], "structure": {"cell": {"a": 8.249, "c": 4.281}, "sites": [["Ce", "1a", 0, 0, 0], ["Ce", "3f", 0.5, 0, 0], ["Pd", "2d", "1/3", "2/3", 0.5], ["Si", "6m", 0.1647, 0.3294, 0.5]], "relaxed_in": "r²SCAN", "before_relaxation": {"source": "a calculated one, made by putting other elements into a structure from the Materials Project or the Crystallography Open Database and relaxing it with the learned potential PET-OMat", "space_group": "P6/mmm", "cell": {"a": 8.268, "c": 4.16}, "sites": [["Ce", "1a", 0, 0, 0], ["Ce", "3f", 0.5, 0, 0], ["Pd", "2d", "1/3", "2/3", 0.5], ["Si", "6m", 0.1648, 0.3296, 0.5]]}}, "values": {"formation_energy_eV_per_atom": -0.934, "energy_above_hull_meV_per_atom": 0, "cohesive_energy_eV_per_atom": 5.28, "band_gap_eV": 0.0, "states_at_fermi_level_per_eV_per_atom": 0.66, "unenhanced_sommerfeld_coefficient_mJ_per_K2_per_mol_of_atoms": 1.56, "density_g_per_cm3": 6.2, "volume_Å3_per_atom": 21.03, "magnetic_order": "antiferromagnetic", "kind_of_order_is_decided_in_this_method": true, "net_moment_μB_per_formula_unit": 0.0, "dimensions_of_bonding": 3, "is_polar": false, "nearest_neighbours_Å": {"Si–Si": 2.35, "Pd–Si": 2.41, "Ce–Si": 3.18, "Ce–Pd": 3.2}, "neighbours": {"Ce1": "12 Si at 3.18 Å", "Ce2": "4 Pd at 3.20 Å and 8 Si at 3.21 Å", "Pd": "3 Si at 2.41 Å and 6 Ce at 3.20 Å", "Si": "2 Si at 2.35 Å, 1 Pd at 2.41 Å and 6 Ce (2 at 3.18 and 4 at 3.21 Å)"}, "lowest_mixture_of_other_formulas": [{"formula": "Ce3Pd2Si4", "space_group": "C2/m", "share_of_atoms": 0.682, "formation_energy_eV_per_atom": -0.922, "structure_is_from": "Alexandria"}, {"formula": "Ce6Si11", "space_group": "C2", "share_of_atoms": 0.258, "formation_energy_eV_per_atom": -0.7, "structure_is_from": "our own calculations"}, {"formula": "CePdSi2", "space_group": "Pnma", "share_of_atoms": 0.061, "formation_energy_eV_per_atom": -0.881, "structure_is_from": "Alexandria"}], "energy_above_that_mixture_meV_per_atom": -72}, "notes_on_the_results": {"notes": ["Learned potentials relaxed some other structures of this formula and put them higher, and DFT didn't calculate them, so one may still be lower. The nearest are in space groups Imm2 and Pmm2, and are estimated to lie about 30 and 45 meV per atom higher.", "The relaxed crystal is itself among the listed phases, one built by analogy with a form of Tb₂PdSi₃."]}, "run_times": {"relaxation_and_ground_state": ["The learned potential PET-MAD, first guess at the structure, which DFT may not use (12 atoms): 12 s on 4 vCPUs (AMD EPYC).", "r²SCAN single point, 2 runs (12 atoms): 11 s (225 k-points, light settings) and 12 s (54 k-points, spin-polarised) on 4 vCPUs.", "r²SCAN relaxation, 3 runs (spin-polarised): from 3.1 min (12 atoms, 225 k-points, 6 steps) to 16 min (12 atoms, 432 k-points, 5 steps) on 4 vCPUs, summing to 24 min.", "r²SCAN relaxation (24 atoms, 6×6×6 k-mesh, spin-polarised, 4 steps): 3.1 min on 16 vCPUs (Intel Xeon 6975P-C).", "r²SCAN single point, 6 runs (spin-polarised): from 95 s (12 atoms, 225 k-points, light settings) to 5.8 min (24 atoms, 5×5×5 k-mesh, light settings) on 4 vCPUs (Intel Xeon), summing to 22 min.", "r²SCAN single point, 6 runs (spin-polarised): from 37 s (12 atoms, 225 k-points, light settings) to 9.4 min (24 atoms, 5×5×5 k-mesh, light settings) on 16 vCPUs, summing to 22 min.", "r²SCAN single point, with its SCF unconverged (24 atoms, 5×5×5 k-mesh, spin-polarised, light settings): 5.4 min on 4 vCPUs (AMD EPYC 9R45).", "r²SCAN single point with band energies (24 atoms, 6×6×6 k-mesh, bands at 58 k-points, spin-polarised): 28 min on 4 vCPUs (Intel Xeon Platinum 8375C).", "Together these used 12 vCPU-hours."]}}